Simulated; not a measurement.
{"material": "amorphous SiO₂/largely crystalline HfO₂ with an oxide layer of Ba", "family": "dipole layers between amorphous silica and largely crystalline hafnia", "design": {"dopant": "Ba", "codopant": null, "share": 50}, "added_cations_1e14_per_cm2": {"Ba": 7.26}, "method": "Learned potentials made this structure. NEP89 quenched the two films, and PET-MAD relaxed them, and then, with every mass set to 25 u, melted the middle of the stack at 5000 K, held it at 3200 K for 4.5 ps, cooled it to 1400 K in 9 ps and then to 100 K, and relaxed it. r²SCAN at 500 eV (PAW, Γ point, dipole correction) then relaxed it for up to 12 steps, towards 0.12 eV/Å. Atoms tagged 0 stayed where the potentials put them, and those tagged 2 moved as one body. The undoped stacks' and crystalline oxides' values were calculated beforehand in the DFT code, with the same PAW files. A threshold shift is the vacuum step of a blank, which is the same stack with a layer of HfO₂, less this stack's.", "check_against_measurements": "This method missed its check: for six elements, differences between mean shifts were 0.32 V off, where 0.25 was allowed and predicting no change gives 0.44. That supports a large change's direction, and not its size. The other quantities are unchecked. No measured shift was compared for Ba.", "limits": "There is no silicon channel, gate metal or fixed charge, and the layer was put at the interface by hand. The potentials have no explicit long-range electrostatics. PET-MAD's energies favour large dipoles more than r²SCAN's do, so it probably exaggerates differences between layers. The slab's free faces can set its gap. The melt's height is fixed by an assumed volume for each oxide, which the added thickness mostly repeats.", "note": "This is one small glass. Its step scatters from glass to glass by 0.6 to 1.2 V, depending on the layer, so only the mean of many is a prediction. A state's shares are as the DFT code divides it among the atoms, and another division would give other shares.", "zero_of_the_shifts": "The blank only adds HfO₂ to HfO₂, which should shift nothing, yet its vacuum step lies 0.26 ± 0.05 V from that of the stack with no layer, for an unknown cause. So the zero of these shifts is unsure by about that much, and those from the blank were mostly more negative than the measured ones.", "threshold_shift_of_all_cells_V": {"mean": -1.329, "standard_error": 0.079, "cells": 126, "mean_from_the_stack_with_no_layer": -1.066}, "r2SCAN": {"vacuum_step_hafnia_less_silica_eV": 1.742, "slab_gap_eV": 2.287, "highest_filled_state_shares": {"O": 0.93, "Si": 0.0, "Hf": 0.04, "Ba": 0.03}, "lowest_empty_state_shares": {"O": 0.7, "Si": 0.21, "Hf": 0.0, "Ba": 0.09}, "threshold_shift_V": -3.235, "largest_force_left_eV_per_angstrom": 0.718, "dopants": {"Ba": {"effective_coordination_number": 4.74, "oxygen_bond_angstrom": 2.65, "share_of_its_oxygens_on_Si": 0.31, "share_of_its_oxygens_on_Hf": 0.72}}, "Si_O_Si_bridges": 47, "oxygens_on_one_Si": 3, "O_O_bonds": 0}, "HSE06_on_that_structure": {"vacuum_step_hafnia_less_silica_eV": 1.699, "slab_gap_eV": 3.206}, "structure_from_the_learned_potentials": {"cell_angstrom": [10.5, 10.5, 30.0], "elements": "O Si Si O O Si Si O O Si O O Si O O O O O Si O O O O O O O O O Si O O Si O O O Si Si O O O Si O O O Si O O Si O O Si Si Si O Si O O O O Si O O Si Si Si O Si Si O O O O Hf Hf O Hf Hf O O O Hf Hf O O O O O O O O O O Hf O O O Hf Hf Hf O O O O O O Hf O Hf O O O O O O O O O Hf Hf Hf O O O Hf O O O Hf O O Hf Hf Hf O O Hf O O Hf O O Hf O Hf Ba Ba O O Ba Ba O O Ba Ba Ba O O Ba O O", "tags": "1000101111101001001100001010101011101111000010000101110001101010001001101211121122121222121222211212211122211212112222212111111212112122221111221111111111111111", "positions_angstrom": [[10.196, 0.062, 10.109], [2.773, 7.508, 6.224], [5.548, 6.995, 7.029], [3.584, 1.217, 7.97], [2.648, 1.47, 10.498], [3.217, 6.475, 8.735], [10.414, 5.1, 10.738], [2.543, 2.876, 12.883], [4.352, 10.002, 9.805], [4.627, 10.007, 13.197], [8.296, 2.493, 9.392], [2.497, 7.604, 7.824], [2.361, 1.517, 12.123], [8.548, 8.969, 6.067], [0.393, 4.509, 6.803], [1.927, 7.768, 12.384], [6.854, 7.806, 7.541], [10.115, 5.268, 9.166], [3.905, 0.999, 9.549], [2.9, 7.366, 14.82], [9.142, 8.653, 8.637], [6.147, 5.694, 6.267], [2.276, 0.732, 5.837], [8.913, 0.657, 7.604], [1.452, 4.699, 11.075], [10.33, 0.14, 5.459], [9.524, 8.644, 19.1], [8.212, 4.478, 7.51], [10.136, 0.021, 11.745], [4.796, 1.503, 5.687], [9.275, 4.053, 11.302], [2.027, 4.667, 6.757], [3.106, 6.61, 10.321], [8.636, 0.336, 12.281], [5.15, 2.071, 9.926], [0.05, 9.358, 9.057], [5.338, 3.656, 9.702], [3.283, 0.258, 12.716], [5.998, 10.42, 12.267], [4.455, 8.37, 12.831], [6.69, 4.342, 6.968], [7.545, 0.778, 5.343], [4.416, 7.71, 6.072], [2.776, 3.269, 6.347], [7.236, 0.701, 11.57], [5.593, 3.934, 8.11], [2.401, 5.958, 5.789], [9.656, 5.201, 7.619], [9.346, 6.672, 7.008], [6.692, 4.335, 10.391], [8.824, 0.057, 6.072], [3.0, 5.208, 11.252], [0.598, 7.847, 11.526], [0.851, 8.278, 9.976], [1.202, 10.078, 6.164], [2.55, 5.073, 8.245], [4.798, 6.534, 8.389], [10.193, 6.494, 11.535], [4.09, 4.313, 10.478], [6.364, 1.635, 6.1], [7.238, 2.317, 11.803], [6.475, 1.238, 7.682], [7.93, 3.345, 10.728], [3.366, 1.736, 6.454], [7.773, 1.135, 8.666], [0.888, 9.844, 7.755], [3.202, 7.316, 13.29], [8.456, 7.984, 7.332], [6.737, 3.186, 5.855], [3.503, 5.784, 12.687], [7.331, 0.215, 9.986], [1.851, 8.677, 5.571], [4.547, 3.982, 20.03], [4.57, 2.2, 24.231], [5.445, 8.302, 16.688], [7.801, 2.65, 20.431], [1.002, 9.172, 19.826], [2.819, 1.052, 24.655], [1.118, 3.428, 19.443], [0.734, 5.883, 18.119], [2.817, 10.118, 23.128], [6.322, 10.116, 23.126], [1.091, 2.38, 16.549], [4.57, 3.453, 22.649], [7.982, 0.789, 19.575], [6.322, 8.743, 24.596], [9.82, 8.742, 24.607], [8.081, 8.705, 22.644], [10.005, 10.038, 21.084], [2.818, 6.304, 24.656], [5.746, 2.261, 20.186], [4.57, 0.729, 22.84], [9.817, 4.862, 23.132], [8.069, 5.981, 22.836], [6.321, 1.051, 24.654], [8.009, 3.827, 18.806], [4.553, 0.645, 20.497], [4.569, 7.451, 24.228], [8.187, 4.756, 16.857], [1.062, 8.705, 22.644], [8.072, 3.455, 22.647], [9.678, 2.321, 20.959], [6.238, 10.109, 21.119], [1.308, 8.644, 17.874], [1.069, 0.732, 22.839], [2.816, 4.864, 23.134], [4.568, 5.978, 22.841], [0.999, 5.444, 20.002], [6.522, 4.522, 21.059], [6.321, 3.493, 24.602], [1.108, 0.759, 19.084], [8.072, 0.732, 22.836], [3.755, 3.698, 18.143], [7.137, 7.685, 20.321], [1.069, 3.454, 22.652], [2.816, 8.744, 24.596], [6.32, 6.303, 24.655], [8.072, 2.199, 24.23], [6.32, 4.865, 23.131], [8.136, 9.461, 20.45], [4.571, 8.703, 22.644], [9.646, 8.881, 16.118], [2.751, 10.095, 20.992], [5.121, 10.21, 16.961], [3.41, 0.85, 16.93], [9.606, 5.403, 20.773], [1.656, 7.367, 20.256], [8.071, 7.451, 24.227], [6.482, 5.025, 15.96], [9.815, 3.491, 24.606], [10.077, 7.447, 17.485], [2.363, 2.224, 18.018], [1.066, 7.452, 24.228], [8.675, 3.125, 15.797], [9.816, 6.299, 24.656], [9.82, 10.113, 23.13], [9.82, 1.048, 24.657], [1.067, 5.979, 22.84], [1.028, 1.915, 20.755], [3.18, 2.154, 20.237], [6.738, 0.724, 16.618], [7.632, 5.861, 19.916], [2.82, 3.494, 24.607], [1.069, 2.198, 24.234], [1.671, 9.77, 15.679], [6.237, 2.546, 15.053], [8.269, 6.468, 18.088], [2.95, 4.968, 20.908], [4.246, 6.025, 16.887], [0.496, 3.94, 14.81], [4.955, 10.309, 14.7], [5.47, 5.614, 19.149], [5.748, 8.281, 10.367], [4.39, 7.677, 20.332], [9.238, 1.012, 17.374], [0.776, 0.964, 12.368], [4.736, 10.043, 18.916], [7.472, 7.918, 15.299], [9.464, 5.995, 15.885], [10.234, 8.987, 12.261]]}, "structure_after_r2SCAN": {"cell_angstrom": [10.5, 10.5, 30.0], "elements": "O Si Si O O Si Si O O Si O O Si O O O O O Si O O O O O O O O O Si O O Si O O O Si Si O O O Si O O O Si O O Si O O Si Si Si O Si O O O O Si O O Si Si Si O Si Si O O O O Hf Hf O Hf Hf O O O Hf Hf O O O O O O O O O O Hf O O O Hf Hf Hf O O O O O O Hf O Hf O O O O O O O O O Hf Hf Hf O O O Hf O O O Hf O O Hf Hf Hf O O Hf O O Hf O O Hf O Hf Ba Ba O O Ba Ba O O Ba Ba Ba O O Ba O O", "tags": "1000101111101001001100001010101011101111000010000101110001101010001001101211121122121222121222211212211122211212112222212111111212112122221111221111111111111111", "positions_angstrom": [[10.312, 0.123, 10.065], [2.773, 7.508, 6.224], [5.548, 6.995, 7.029], [3.584, 1.217, 7.97], [2.767, 1.39, 10.381], [3.217, 6.475, 8.735], [10.336, 5.183, 10.762], [2.77, 3.277, 12.297], [4.528, 9.958, 9.709], [4.778, 10.095, 13.096], [8.281, 2.511, 9.37], [2.497, 7.604, 7.824], [2.562, 1.722, 11.938], [8.548, 8.969, 6.067], [0.393, 4.509, 6.803], [1.84, 7.581, 12.467], [6.854, 7.806, 7.541], [10.115, 5.268, 9.166], [4.05, 0.941, 9.485], [3.213, 7.326, 14.777], [9.142, 8.653, 8.637], [6.147, 5.694, 6.267], [2.276, 0.732, 5.837], [8.913, 0.657, 7.604], [1.336, 4.794, 11.124], [10.33, 0.14, 5.459], [10.683, 8.917, 18.863], [8.212, 4.478, 7.51], [10.34, 0.169, 11.702], [4.796, 1.503, 5.687], [9.208, 4.122, 11.293], [2.027, 4.667, 6.757], [3.096, 6.48, 10.327], [8.839, 0.502, 12.234], [5.247, 2.034, 9.891], [0.05, 9.358, 9.057], [5.362, 3.633, 9.686], [3.608, 0.707, 12.755], [6.191, 10.312, 12.19], [4.302, 8.545, 12.614], [6.69, 4.342, 6.968], [7.545, 0.778, 5.343], [4.416, 7.71, 6.072], [2.776, 3.269, 6.347], [7.387, 0.706, 11.555], [5.593, 3.934, 8.11], [2.401, 5.958, 5.789], [9.656, 5.201, 7.619], [9.346, 6.672, 7.008], [6.683, 4.347, 10.379], [8.824, 0.057, 6.072], [2.982, 4.87, 11.379], [0.611, 7.866, 11.518], [0.879, 8.293, 9.965], [1.202, 10.078, 6.164], [2.55, 5.073, 8.245], [4.798, 6.534, 8.389], [10.035, 6.628, 11.467], [4.082, 4.287, 10.308], [6.364, 1.635, 6.1], [7.235, 2.306, 11.771], [6.475, 1.238, 7.682], [7.915, 3.354, 10.726], [3.366, 1.736, 6.454], [7.773, 1.135, 8.666], [0.888, 9.844, 7.755], [3.265, 7.305, 13.214], [8.456, 7.984, 7.332], [6.737, 3.186, 5.855], [3.606, 5.759, 12.656], [7.452, 0.19, 9.975], [1.851, 8.677, 5.571], [5.7, 4.296, 19.71], [5.705, 2.53, 23.882], [6.494, 8.451, 16.241], [8.882, 2.963, 20.132], [2.142, 9.478, 19.543], [3.954, 1.382, 24.306], [2.257, 3.732, 19.117], [1.848, 6.124, 17.685], [3.952, 10.448, 22.778], [7.457, 10.446, 22.777], [2.245, 2.643, 16.247], [5.704, 3.783, 22.3], [9.092, 1.104, 19.232], [7.456, 9.073, 24.247], [10.955, 9.072, 24.258], [9.215, 9.035, 22.295], [11.16, 10.451, 20.734], [3.952, 6.634, 24.307], [6.847, 2.542, 19.747], [5.704, 1.058, 22.491], [10.952, 5.192, 22.783], [9.204, 6.311, 22.487], [7.455, 1.381, 24.305], [9.04, 4.184, 18.535], [5.677, 0.916, 20.1], [5.704, 7.781, 23.879], [9.024, 5.222, 16.617], [2.196, 9.035, 22.295], [9.207, 3.785, 22.298], [10.793, 2.682, 20.561], [7.361, 10.452, 20.759], [2.439, 8.929, 17.586], [2.203, 1.062, 22.49], [3.951, 5.194, 22.785], [5.703, 6.308, 22.492], [2.138, 5.736, 19.63], [7.628, 4.813, 20.73], [7.456, 3.823, 24.253], [2.25, 1.046, 18.725], [9.206, 1.062, 22.486], [4.937, 4.011, 17.728], [8.263, 8.007, 20.029], [2.203, 3.784, 22.303], [3.95, 9.074, 24.246], [7.454, 6.633, 24.305], [9.206, 2.528, 23.88], [7.454, 5.195, 22.782], [9.267, 9.794, 20.129], [5.705, 9.033, 22.295], [10.668, 9.316, 15.946], [3.866, 10.408, 20.637], [6.087, 10.315, 16.612], [4.724, 1.373, 16.679], [10.783, 5.722, 20.473], [2.8, 7.636, 19.87], [9.206, 7.781, 23.878], [7.313, 5.417, 15.734], [10.95, 3.821, 24.256], [11.17, 7.802, 17.2], [3.49, 2.585, 17.776], [2.201, 7.782, 23.879], [9.635, 3.592, 15.733], [10.951, 6.629, 24.307], [10.954, 10.443, 22.78], [10.954, 1.378, 24.308], [2.202, 6.309, 22.491], [2.112, 2.171, 20.451], [4.299, 2.455, 19.878], [7.7, 0.706, 16.107], [8.843, 6.186, 19.729], [3.954, 3.823, 24.258], [2.203, 2.528, 23.885], [2.522, 10.41, 15.643], [6.661, 2.99, 15.611], [9.455, 6.788, 17.924], [4.075, 5.285, 20.527], [5.104, 6.478, 16.706], [1.574, 4.733, 15.096], [5.153, 10.185, 14.606], [6.551, 5.919, 18.839], [5.741, 8.098, 10.429], [5.516, 7.918, 20.073], [10.182, 1.469, 17.033], [1.016, 1.137, 12.265], [5.811, 10.19, 18.574], [8.602, 8.436, 14.91], [10.294, 6.495, 15.588], [10.401, 9.134, 12.232]]}, "run_times": ["melt and quench of 2 cells with the learned potential PET-MAD, 64 runs (160 atoms): 2,282 to 7,462 s each on 4 vCPUs (AMD EPYC, Intel Xeon).", "r²SCAN relaxation, 126 runs (160 atoms): 100 to 864 s each on 16 vCPUs (AMD EPYC, Intel Xeon).", "HSE06 single point, 4 runs (160 atoms): 441 to 710 s each on 16 vCPUs (AMD EPYC, Intel Xeon)."]}